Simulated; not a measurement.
{"formula": "KSr2Nb3O9", "space_group": "P-3m1", "property": "electric field gradients and quadrupole couplings", "method": {"name": "r²SCAN", "program": "dft", "known_error": "In our tests on 74 crystals, 83 quadrupole couplings of various elements lay typically 10% from the measured ones, and within 25% four times in five, though small ones can be far off."}, "notes": ["The gradients are for atoms at rest. Vzz is the tensor's principal value of largest size. A coupling is the size of eQVzz/h, for the isotope's tabulated quadrupole moment Q (Stone, IAEA, INDC(NDS)-0833, 2021). A site's number counts its element's sites in the structure's order."], "caution": "Some of these results are doubtful; see the notes after them.", "values": {"sites": {"K": {"Vzz_1e21_V_per_m2": 0.52, "asymmetry": 0.0, "isotope": "39K", "quadrupole_coupling_size_MHz": 0.754, "highest_NQR_line_MHz": 0.377}, "Sr": {"Vzz_1e21_V_per_m2": -0.69, "asymmetry": 0.0, "isotope": "87Sr", "quadrupole_coupling_size_MHz": 5.12, "highest_NQR_line_MHz": 0.854}, "Nb1": {"Vzz_1e21_V_per_m2": 2.47, "asymmetry": 0.0, "Vzz_axis": "along c", "isotope": "93Nb", "quadrupole_coupling_size_MHz": 19.1, "highest_NQR_line_MHz": 3.19}, "Nb2": {"Vzz_1e21_V_per_m2": -1.11, "asymmetry": 0.0, "Vzz_axis": "along c", "isotope": "93Nb", "quadrupole_coupling_size_MHz": 8.61, "highest_NQR_line_MHz": 1.43}, "O1": {"Vzz_1e21_V_per_m2": -1.5, "asymmetry": 0.59, "isotope": "17O", "quadrupole_coupling_size_MHz": 0.926, "highest_NQR_line_MHz": 0.262}, "O2": {"Vzz_1e21_V_per_m2": -0.78, "asymmetry": 0.24, "isotope": "17O", "quadrupole_coupling_size_MHz": 0.485, "highest_NQR_line_MHz": 0.144}}}, "structure": {"cell": {"a": 5.69, "c": 6.962}, "sites": [["K", "1a", 0, 0, 0], ["Sr", "2d", "1/3", "2/3", 0.3305], ["Nb", "1b", 0, 0, 0.5], ["Nb", "2d", "1/3", "2/3", 0.8355], ["O", "3e", 0.5, 0, 0], ["O", "6i", 0.1691, 0.8309, 0.6615]], "relaxed_in": "r²SCAN", "starting_structure": "a calculated one, made by putting other elements into a structure from the Materials Project or the Crystallography Open Database and relaxing it with the learned potential PET-OMat"}, "ground_state": {"method": "r²SCAN", "program": "dft", "energy_above_hull_meV_per_atom": 0, "magnetic_order": "none"}, "notes_on_the_results": {"notes": ["By Löwdin's projections, Nb1's d orbitals hold 3.29 electrons, and dxy + dx²−y² − (dxz + dyz)/2 − dz² is +0.02, with z along the axis of Vzz; Nb2's d orbitals hold 3.30 electrons, and dxy + dx²−y² − (dxz + dyz)/2 − dz² is −0.01, with z along the axis of Vzz. These counts move charge from anions to cations, so they compare only between sites with like neighbours, and to about 0.03 electron. A positive imbalance makes Vzz more positive, but uneven p orbitals, which aren't counted, often outweigh it.", "At K, Sr, O1 and O2, a coarser mesh of k-points may change the gradient by up to a quarter, or by 0.04 × 10²¹ V/m² where it is small.", "The remaining notes are on the crystal's structure and ground state.", "The ground state's Fermi level lies about 0.9 eV above a gap of about 2.6 eV, with 2 electrons between them for every 15 atoms."]}, "run_times": {"this_property": ["r²SCAN single point with electric field gradients, 2 runs (15 atoms): 5 s (525 k-points) and 6 s (972 k-points) on 16 vCPUs (AMD EPYC).", "r²SCAN single point (15 atoms, 525 k-points): 6 s on 16 vCPUs (AMD EPYC).", "Together these used 4.5 vCPU-minutes."]}}